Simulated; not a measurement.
{"material": "amorphous Be₀.₈Si₀.₂O₁.₂ on monolayer WS₂", "family": "amorphous insulators on monolayer channels", "design": {"channel": "WS2", "host": "Be", "guest": "Si", "share": 0.2, "nitrogen": 0}, "what": "one periodic stack of amorphous Be₀.₈Si₀.₂O₁.₂ and monolayer WS₂, with two interfaces", "formula": "Be56W12H8O88S24Si14", "method": "A stack is periodic, with one perfect trigonal prismatic sheet of 12 formula units between the two faces of a film of the insulator. The film was melted and quenched alone by the learned potential PET-MAD, with every mass set to 25 u, and four hydrogens on each face, which extra anions balance (two H₂O in an oxide). Restraints kept it within 21 Å, the anions apart, and each hydrogen on an anion near its face. That potential, with D3's dispersion, laid the sheet on the film and set the stack's height. Then r²SCAN+rVV10 relaxed its atoms for up to about eight steps at Γ, and r²SCAN at one other k-point lined up the sheet and the film's middle by the potentials at their atoms. The insulator's edges are medians over 6 cells of the glass alone, which PET-MAD quenched and r²SCAN relaxed. They are from PBE0 with 1/ε∞ of exact exchange, in one snapshot of PET-MAD's zero-point and 300 K vibrations. The sheet is cut from the 2H crystal, as r²SCAN+rVV10 relaxes that. Its edges are the free sheet's in HSE06, each moved as spin–orbit coupling moves r²SCAN's. The code is our DFT code, but for the crystal, the spin–orbit shifts and the glass's ε∞, which are VASP's.", "check_against_measurements": {"summary": "This method failed its check, against 20 barriers for holes by photoemission on MoS₂ and WS₂ of one or more layers. A change of insulator was 1.31 eV off (root mean square), where 0.5 was allowed and predicting no change gives 1.28. The values were 1.0 eV off, and the worst, one each of TiO₂ and ZnO, 2.5 eV. Three changes of channel on silica were 0.95 eV off, against 0.57. Six conduction edges by internal photoemission were from 0.4 eV too low to 1.4 eV too high. These figures are from before hydrogen was tethered to the anions in the melt. The channel's gap, which the barrier for electrons subtracts, is unchecked, as are the density, the permittivity and the bonds.", "properties": {}}, "caveats": ["The barriers rest on the dipoles of the film's faces, which the potential and the assumed amount of hydrogen set, and the standard errors leave that out. The potential feels no long-range field, and nothing keeps a film unpolarised. So a stack's barriers are for the film's middle, between faces whose own can differ by 2 eV. An insulator that is grown on a sheet may meet it quite differently, and its screening of the sheet's gap isn't included.", "A stack has a gap if r²SCAN gives it over 0.3 eV at its one k-point. The others are averaged in, and the mean is unsound if they are the majority.", "By our own rule, a cell is partly crystallised if its cations' strongest Bragg peak is over half a perfect crystal's. Glassy ones have 0.15 to 0.4 of it, and some lie between.", "The hybrid's gaps of these glasses can miss those of real films by about 2 eV either way. Silica's is 9.9 eV against a measured 8.9 (Afanas'ev and Stesmans, 2000).", "The quick quench leaves defects in some films, such as molecules of water, or silicon with under four anions."], "this_stack": {"electron_barrier_ev": 2.816, "hole_barrier_ev": 3.448, "r2scan_gap_at_one_k_point_ev": 2.448}, "mean_of_all_stacks": {"electron_barrier_ev": 2.983, "hole_barrier_ev": 3.281, "percent_with_a_gap": 100.0}, "partly_crystallised": false, "strongest_bragg_peak_of_the_cations": 0.149, "closest_pair_across_without_hydrogen": {"atoms": "S–O", "angstrom": 3.02}, "hydrogens_on_no_anion": 0, "oxygens_with_two_or_more_hydrogens": 1, "silicons_with_under_four_anions": 0, "quench_ps": 14.7, "structure_from_learned_potential": {"lattice_angstrom": [[10.97, 0.0, 0.0], [-5.485, 9.5, 0.0], [0.0, 0.0, 24.517]], "sites_fractional": [["W", 0.1724, 0.7016, 0.0502], ["S", 0.84, 0.3686, 0.9864], ["S", 0.8393, 0.3709, 0.1139], ["W", 0.3402, 0.036, 0.0508], ["S", 0.0075, 0.7037, 0.9861], ["S", 0.0061, 0.7025, 0.1139], ["W", 0.1735, 0.2036, 0.0516], ["S", 0.8407, 0.8708, 0.9864], ["S", 0.839, 0.8685, 0.1138], ["W", 0.3386, 0.5353, 0.0507], ["S", 0.0072, 0.2025, 0.9873], ["S", 0.0059, 0.203, 0.115], ["W", 0.5067, 0.8689, 0.0503], ["S", 0.173, 0.5353, 0.9865], ["S", 0.1724, 0.5356, 0.114], ["W", 0.5066, 0.37, 0.0499], ["S", 0.1737, 0.038, 0.9882], ["S", 0.173, 0.0349, 0.1147], ["W", 0.6728, 0.7032, 0.0494], ["S", 0.3387, 0.3688, 0.9869], ["S", 0.3418, 0.371, 0.1147], ["W", 0.8401, 0.0365, 0.0508], ["S", 0.5038, 0.701, 0.9868], ["S", 0.5068, 0.7024, 0.1137], ["W", 0.6733, 0.2029, 0.0505], ["S", 0.3397, 0.8692, 0.9867], ["S", 0.3406, 0.8684, 0.1138], ["W", 0.8404, 0.5367, 0.0495], ["S", 0.506, 0.202, 0.9867], ["S", 0.5066, 0.2045, 0.1136], ["W", 0.0067, 0.8689, 0.0504], ["S", 0.6728, 0.5362, 0.9856], ["S", 0.6742, 0.5387, 0.1122], ["W", 0.0062, 0.3693, 0.0505], ["S", 0.6735, 0.0361, 0.9869], ["S", 0.6726, 0.0356, 0.1144], ["O", 0.0236, 0.2181, 0.8104], ["O", 0.2538, 0.4054, 0.7752], ["Be", 0.6306, 0.1274, 0.7853], ["O", 0.1355, 0.6966, 0.3115], ["Be", 0.5576, 0.6464, 0.5684], ["Be", 0.3154, 0.4374, 0.5137], ["O", 0.6959, 0.8118, 0.3382], ["Si", 0.1194, 0.2666, 0.3507], ["Be", 0.1855, 0.1645, 0.5117], ["Be", 0.3913, 0.4912, 0.4], ["O", 0.0378, 0.4719, 0.2513], ["Be", 0.6907, 0.9481, 0.5891], ["Be", 0.9234, 0.1459, 0.606], ["O", 0.8507, 0.0166, 0.7446], ["O", 0.83, 0.2296, 0.2339], ["O", 0.4547, 0.3511, 0.5744], ["O", 0.5407, 0.8093, 0.7926], ["Be", 0.4034, 0.4428, 0.61], ["O", 0.2491, 0.9152, 0.2333], ["O", 0.1572, 0.9295, 0.4359], ["O", 0.2245, 0.8907, 0.6372], ["Si", 0.5111, 0.0734, 0.5254], ["Be", 0.7943, 0.7333, 0.7676], ["Be", 0.9208, 0.9447, 0.5392], ["Si", 0.5601, 0.0267, 0.6788], ["O", 0.1376, 0.1617, 0.7237], ["Si", 0.4945, 0.2181, 0.3512], ["Be", 0.1726, 0.0172, 0.3752], ["O", 0.5878, 0.7917, 0.58], ["O", 0.9271, 0.2978, 0.4882], ["O", 0.6099, 0.1611, 0.3437], ["O", 0.6759, 0.1263, 0.7255], ["O", 0.2985, 0.3701, 0.3563], ["Be", 0.6892, 0.674, 0.3647], ["O", 0.2526, 0.1218, 0.6361], ["O", 0.1674, 0.4997, 0.8494], ["O", 0.9021, 0.9581, 0.271], ["O", 0.5452, 0.1372, 0.2351], ["Si", 0.0636, 0.5296, 0.7115], ["O", 0.4982, 0.1087, 0.6479], ["O", 0.4345, 0.5006, 0.2673], ["Be", 0.3015, 0.4777, 0.712], ["O", 0.0874, 0.1057, 0.3624], ["Be", 0.3559, 0.0556, 0.621], ["Be", 0.0196, 0.9929, 0.3115], ["O", 0.9444, 0.7646, 0.749], ["O", 0.4443, 0.0067, 0.4631], ["Be", 0.551, 0.9914, 0.332], ["O", 0.7291, 0.0934, 0.822], ["O", 0.6114, 0.4381, 0.2226], ["Si", 0.7352, 0.8751, 0.2766], ["O", 0.3611, 0.5298, 0.5675], ["Be", 0.4691, 0.77, 0.7336], ["O", 0.4757, 0.7771, 0.4782], ["O", 0.898, 0.661, 0.6443], ["O", 0.6602, 0.7317, 0.2346], ["Be", 0.102, 0.5823, 0.8237], ["O", 0.1337, 0.5327, 0.5312], ["O", 0.6765, 0.9954, 0.6501], ["Si", 0.5756, 0.7058, 0.8335], ["O", 0.2868, 0.7847, 0.4048], ["Be", 0.7886, 0.0789, 0.7001], ["O", 0.2494, 0.1396, 0.8147], ["O", 0.5456, 0.6319, 0.3981], ["Si", 0.0538, 0.356, 0.529], ["Be", 0.376, 0.6092, 0.2737], ["Be", 0.2985, 0.7589, 0.3341], ["Be", 0.8542, 0.5083, 0.6349], ["O", 0.0822, 0.2712, 0.2875], ["O", 0.3621, 0.4983, 0.4592], ["O", 0.837, 0.3871, 0.4143], ["O", 0.6159, 0.3699, 0.373], ["Be", 0.7597, 0.66, 0.5055], ["Si", 0.8937, 0.768, 0.6853], ["O", 0.8522, 0.0137, 0.5725], ["O", 0.1473, 0.9247, 0.877], ["Be", 0.714, 0.3896, 0.5343], ["Si", 0.6045, 0.5662, 0.2528], ["Si", 0.862, 0.5409, 0.4354], ["O", 0.2402, 0.9406, 0.7472], ["O", 0.8435, 0.4576, 0.3175], ["Si", 0.2818, 0.2234, 0.6882], ["Be", 0.5128, 0.6409, 0.4648], ["Be", 0.635, 0.9408, 0.831], ["O", 0.9968, 0.3054, 0.5899], ["Be", 0.1515, 0.7868, 0.4231], ["Be", 0.1338, 0.9658, 0.6417], ["O", 0.1256, 0.7862, 0.532], ["O", 0.9392, 0.1744, 0.6686], ["Be", 0.2811, 0.6151, 0.5637], ["O", 0.7847, 0.5209, 0.4947], ["O", 0.325, 0.1878, 0.4856], ["O", 0.8876, 0.8039, 0.5094], ["O", 0.7287, 0.4288, 0.5949], ["O", 0.1578, 0.467, 0.684], ["Be", 0.7481, 0.5142, 0.3416], ["Be", 0.7445, 0.3296, 0.3594], ["O", 0.4308, 0.8757, 0.7039], ["O", 0.5839, 0.244, 0.5175], ["Be", 0.2537, 0.85, 0.5737], ["Be", 0.4042, 0.9994, 0.2547], ["Be", 0.0593, 0.8761, 0.5054], ["Be", 0.6749, 0.1103, 0.2444], ["Be", 0.5814, 0.6453, 0.6793], ["Be", 0.0878, 0.3807, 0.8034], ["O", 0.7086, 0.6942, 0.8171], ["O", 0.1672, 0.3008, 0.5181], ["O", 0.437, 0.2595, 0.2941], ["O", 0.6575, 0.9741, 0.2732], ["Be", 0.2983, 0.4969, 0.8301], ["Be", 0.3154, 0.0667, 0.4469], ["Be", 0.4936, 0.8288, 0.5449], ["O", 0.6396, 0.8453, 0.8788], ["O", 0.0831, 0.0211, 0.5321], ["O", 0.6824, 0.5872, 0.3109], ["Be", 0.9404, 0.3297, 0.4283], ["O", 0.1408, 0.6981, 0.7153], ["O", 0.486, 0.1049, 0.8005], ["O", 0.0401, 0.3203, 0.3894], ["O", 0.3969, 0.2207, 0.7285], ["Be", 0.5994, 0.4461, 0.6024], ["O", 0.7324, 0.7246, 0.706], ["Be", 0.2657, 0.8506, 0.6968], ["Be", 0.0126, 0.3443, 0.6531], ["O", 0.1112, 0.9251, 0.322], ["Be", 0.981, 0.0683, 0.704], ["O", 0.8094, 0.6217, 0.3945], ["O", 0.4488, 0.6323, 0.7092], ["Be", 0.0941, 0.6473, 0.508], ["O", 0.9341, 0.4452, 0.6671], ["O", 0.3932, 0.6844, 0.3277], ["O", 0.0327, 0.6374, 0.4471], ["Si", 0.3474, 0.0958, 0.7746], ["Be", 0.5424, 0.2828, 0.2424], ["O", 0.4431, 0.5715, 0.8546], ["O", 0.3662, 0.0255, 0.5582], ["O", 0.5539, 0.907, 0.3852], ["O", 0.5992, 0.0041, 0.5455], ["Be", 0.9872, 0.313, 0.2587], ["Be", 0.4437, 0.2592, 0.5267], ["O", 0.3524, 0.1197, 0.3847], ["Be", 0.1655, 0.8432, 0.2905], ["O", 0.3962, 0.9232, 0.308], ["O", 0.3297, 0.3801, 0.6671], ["O", 0.6073, 0.6236, 0.5104], ["Si", 0.4412, 0.8662, 0.4342], ["O", 0.5728, 0.5651, 0.6247], ["O", 0.3024, 0.6254, 0.2244], ["O", 0.9872, 0.932, 0.6646], ["Be", 0.0023, 0.5476, 0.2979], ["Be", 0.3802, 0.3678, 0.3037], ["O", 0.3392, 0.7697, 0.57], ["Be", 0.8728, 0.1117, 0.795], ["Be", 0.1624, 0.2291, 0.7843], ["O", 0.1074, 0.7192, 0.822], ["Be", 0.1007, 0.7805, 0.7667], ["Be", 0.5387, 0.757, 0.361], ["O", 0.0195, 0.466, 0.7726], ["H", 0.1386, 0.5299, 0.2398], ["H", 0.8302, 0.3041, 0.2127], ["H", 0.2102, 0.944, 0.204], ["H", 0.301, 0.7122, 0.2229], ["H", 0.1293, 0.8323, 0.8566], ["H", 0.22, 0.9434, 0.9029], ["H", 0.7155, 0.8658, 0.9038], ["H", 0.1983, 0.0609, 0.8426]]}, "structure_after_r2scan": {"lattice_angstrom": [[10.97, 0.0, 0.0], [-5.485, 9.5, 0.0], [0.0, 0.0, 24.517]], "sites_fractional": [["W", 0.1595, 0.7438, 0.0496], ["S", 0.8266, 0.4112, 0.9859], ["S", 0.8265, 0.4112, 0.1141], ["W", 0.3271, 0.0782, 0.0496], ["S", 0.9931, 0.7439, 0.9857], ["S", 0.9937, 0.7445, 0.1141], ["W", 0.1607, 0.245, 0.0504], ["S", 0.8283, 0.9122, 0.986], ["S", 0.8269, 0.9112, 0.1136], ["W", 0.3259, 0.5775, 0.0504], ["S", 0.9949, 0.2454, 0.9859], ["S", 0.9941, 0.2452, 0.1142], ["W", 0.4948, 0.911, 0.0498], ["S", 0.1599, 0.5776, 0.9857], ["S", 0.159, 0.5778, 0.1138], ["W", 0.4933, 0.4117, 0.0497], ["S", 0.1605, 0.0791, 0.9861], ["S", 0.1606, 0.0772, 0.1142], ["W", 0.6597, 0.7447, 0.0494], ["S", 0.326, 0.4112, 0.986], ["S", 0.3275, 0.4118, 0.1145], ["W", 0.8279, 0.0789, 0.0498], ["S", 0.4908, 0.7426, 0.9862], ["S", 0.494, 0.7445, 0.1141], ["W", 0.66, 0.2443, 0.05], ["S", 0.3281, 0.9109, 0.9862], ["S", 0.328, 0.9109, 0.113], ["W", 0.8268, 0.5782, 0.0499], ["S", 0.4938, 0.2449, 0.9857], ["S", 0.4928, 0.2447, 0.1135], ["W", 0.9944, 0.911, 0.0498], ["S", 0.6602, 0.578, 0.9854], ["S", 0.6601, 0.5796, 0.1131], ["W", 0.9934, 0.4114, 0.0499], ["S", 0.6609, 0.0782, 0.9857], ["S", 0.661, 0.0775, 0.1138], ["O", 0.0269, 0.2096, 0.8106], ["O", 0.2578, 0.3975, 0.7755], ["Be", 0.634, 0.1181, 0.7859], ["O", 0.1377, 0.6887, 0.3113], ["Be", 0.5613, 0.6362, 0.568], ["Be", 0.3172, 0.4272, 0.5134], ["O", 0.6989, 0.8035, 0.3387], ["Si", 0.1225, 0.2587, 0.3512], ["Be", 0.1878, 0.1538, 0.5117], ["Be", 0.3926, 0.4821, 0.3998], ["O", 0.0413, 0.463, 0.2512], ["Be", 0.6936, 0.9376, 0.5893], ["Be", 0.9263, 0.1358, 0.6066], ["O", 0.8539, 0.0067, 0.7451], ["O", 0.8297, 0.2244, 0.2371], ["O", 0.4566, 0.3397, 0.5744], ["O", 0.5449, 0.8005, 0.7924], ["Be", 0.4055, 0.4323, 0.61], ["O", 0.2454, 0.9111, 0.2348], ["O", 0.1595, 0.9203, 0.4357], ["O", 0.2276, 0.8808, 0.637], ["Si", 0.5143, 0.0633, 0.5252], ["Be", 0.7969, 0.7223, 0.7674], ["Be", 0.924, 0.9342, 0.54], ["Si", 0.5631, 0.0165, 0.6791], ["O", 0.1413, 0.1527, 0.7241], ["Si", 0.4965, 0.208, 0.3496], ["Be", 0.1719, 0.007, 0.3756], ["O", 0.5909, 0.7812, 0.5799], ["O", 0.9276, 0.2879, 0.4886], ["O", 0.6124, 0.1514, 0.3418], ["O", 0.6785, 0.1158, 0.7258], ["O", 0.3015, 0.3611, 0.3564], ["Be", 0.6908, 0.6642, 0.3643], ["O", 0.256, 0.112, 0.6362], ["O", 0.1702, 0.4908, 0.8498], ["O", 0.9033, 0.9535, 0.2716], ["O", 0.544, 0.1284, 0.2338], ["Si", 0.0664, 0.5203, 0.7119], ["O", 0.5016, 0.0987, 0.6479], ["O", 0.4374, 0.4917, 0.2677], ["Be", 0.3046, 0.4683, 0.7122], ["O", 0.0894, 0.0977, 0.3632], ["Be", 0.3594, 0.0457, 0.621], ["Be", 0.0188, 0.9851, 0.3126], ["O", 0.9476, 0.7545, 0.7489], ["O", 0.4476, 0.9974, 0.4631], ["Be", 0.5543, 0.9802, 0.3304], ["O", 0.7323, 0.0842, 0.8222], ["O", 0.6143, 0.4318, 0.2213], ["Si", 0.7364, 0.8681, 0.2772], ["O", 0.363, 0.5188, 0.5675], ["Be", 0.4724, 0.7607, 0.7337], ["O", 0.479, 0.768, 0.478], ["O", 0.9021, 0.6528, 0.6438], ["O", 0.6606, 0.7251, 0.2354], ["Be", 0.1032, 0.5727, 0.8245], ["O", 0.1359, 0.5221, 0.5312], ["O", 0.6787, 0.9837, 0.6505], ["Si", 0.5805, 0.6977, 0.8338], ["O", 0.2895, 0.7765, 0.4045], ["Be", 0.7908, 0.0676, 0.7008], ["O", 0.2546, 0.1334, 0.8146], ["O", 0.5472, 0.6216, 0.3978], ["Si", 0.0553, 0.3454, 0.529], ["Be", 0.3788, 0.5995, 0.2736], ["Be", 0.3019, 0.7511, 0.3326], ["Be", 0.8576, 0.4999, 0.6349], ["O", 0.0857, 0.2627, 0.2879], ["O", 0.3632, 0.4896, 0.459], ["O", 0.8376, 0.3757, 0.4139], ["O", 0.6178, 0.36, 0.3714], ["Be", 0.7625, 0.6493, 0.505], ["Si", 0.8971, 0.7589, 0.6854], ["O", 0.8553, 0.004, 0.5728], ["O", 0.1671, 0.9232, 0.8794], ["Be", 0.7182, 0.3794, 0.5343], ["Si", 0.6071, 0.5589, 0.2523], ["Si", 0.8643, 0.5302, 0.435], ["O", 0.2425, 0.9322, 0.747], ["O", 0.847, 0.4494, 0.3171], ["Si", 0.2849, 0.2134, 0.6883], ["Be", 0.515, 0.6314, 0.4646], ["Be", 0.637, 0.9318, 0.8314], ["O", 0.001, 0.2954, 0.5902], ["Be", 0.1537, 0.7774, 0.4224], ["Be", 0.137, 0.956, 0.6415], ["O", 0.1292, 0.7756, 0.5314], ["O", 0.9414, 0.1649, 0.6692], ["Be", 0.2828, 0.6039, 0.5644], ["O", 0.788, 0.5105, 0.4946], ["O", 0.3272, 0.178, 0.4852], ["O", 0.8902, 0.7932, 0.5102], ["O", 0.7317, 0.4189, 0.595], ["O", 0.1601, 0.4568, 0.6845], ["Be", 0.7508, 0.5051, 0.3408], ["Be", 0.747, 0.3199, 0.3581], ["O", 0.4333, 0.8663, 0.7044], ["O", 0.5872, 0.2341, 0.5175], ["Be", 0.2566, 0.8394, 0.5734], ["Be", 0.4032, 0.9909, 0.254], ["Be", 0.0621, 0.8658, 0.506], ["Be", 0.6744, 0.1037, 0.2455], ["Be", 0.5842, 0.6351, 0.6792], ["Be", 0.0905, 0.3721, 0.804], ["O", 0.7127, 0.6852, 0.8173], ["O", 0.1689, 0.2902, 0.5178], ["O", 0.4378, 0.25, 0.2929], ["O", 0.6581, 0.9667, 0.2745], ["Be", 0.3019, 0.4887, 0.8308], ["Be", 0.3183, 0.0571, 0.4462], ["Be", 0.4964, 0.8182, 0.5446], ["O", 0.6445, 0.8372, 0.8786], ["O", 0.0865, 0.0108, 0.5332], ["O", 0.6863, 0.5795, 0.3102], ["Be", 0.9412, 0.3196, 0.4284], ["O", 0.1442, 0.6886, 0.7159], ["O", 0.4886, 0.0947, 0.8008], ["O", 0.0439, 0.3128, 0.3902], ["O", 0.4008, 0.2115, 0.7283], ["Be", 0.6013, 0.4344, 0.6028], ["O", 0.7356, 0.7144, 0.7058], ["Be", 0.2685, 0.8413, 0.6971], ["Be", 0.0149, 0.3348, 0.6534], ["O", 0.1063, 0.9127, 0.3233], ["Be", 0.9844, 0.0592, 0.7048], ["O", 0.8108, 0.6111, 0.3946], ["O", 0.4524, 0.623, 0.709], ["Be", 0.0967, 0.6363, 0.5072], ["O", 0.9371, 0.4365, 0.6672], ["O", 0.3954, 0.6748, 0.3275], ["O", 0.035, 0.6267, 0.4464], ["Si", 0.3508, 0.0866, 0.7747], ["Be", 0.5421, 0.2749, 0.2402], ["O", 0.4466, 0.5639, 0.8551], ["O", 0.3694, 0.0158, 0.5581], ["O", 0.556, 0.8975, 0.3848], ["O", 0.6024, 0.9942, 0.5456], ["Be", 0.9898, 0.3041, 0.2591], ["Be", 0.446, 0.2486, 0.5265], ["O", 0.3549, 0.1095, 0.3837], ["Be", 0.1616, 0.8333, 0.2909], ["O", 0.399, 0.9131, 0.3065], ["O", 0.3319, 0.3698, 0.6671], ["O", 0.6098, 0.6129, 0.51], ["Si", 0.4437, 0.8568, 0.4339], ["O", 0.5751, 0.5543, 0.6245], ["O", 0.3056, 0.6149, 0.2241], ["O", 0.9909, 0.923, 0.6649], ["Be", 0.0055, 0.5395, 0.2974], ["Be", 0.3809, 0.3577, 0.3033], ["O", 0.3423, 0.7591, 0.5701], ["Be", 0.8757, 0.1019, 0.7958], ["Be", 0.1663, 0.2214, 0.7847], ["O", 0.1096, 0.7104, 0.8229], ["Be", 0.1031, 0.7712, 0.7677], ["Be", 0.5404, 0.7471, 0.3609], ["O", 0.0213, 0.4563, 0.773], ["H", 0.1421, 0.5198, 0.2394], ["H", 0.8292, 0.3041, 0.2203], ["H", 0.2054, 0.9456, 0.2083], ["H", 0.3035, 0.7014, 0.222], ["H", 0.1414, 0.8298, 0.8592], ["H", 0.2498, 0.9443, 0.9003], ["H", 0.7233, 0.8622, 0.903], ["H", 0.2078, 0.0585, 0.8439]]}, "definitions": "The barrier for holes is the channel's valence edge less the insulator's, and that for electrons is the insulator's conduction edge less the channel's. By our own rule, the glass's valence edge passes over one filled level for every 20 anions, which in oxides usually puts it 0.2 to 0.7 eV under the highest, and with nitrogen can put it further. Its conduction edge passes over up to as many empty levels that are spread over fewer than ten atoms.", "run_times": ["r²SCAN and HSE06 on the channel in our DFT code, 2 runs (3 to 12 atoms): 22 to 28 s each on 16 vCPUs (AMD EPYC, Intel Xeon).", "melt, quench and vibrations of the glass with PET-MAD, 6 runs (143 atoms): 2,353 to 3,556 s each on 4 vCPUs (AMD EPYC).", "r²SCAN relaxation of the glass in our DFT code, 6 runs (143 atoms): 131 to 321 s each on 16 vCPUs (AMD EPYC, Intel Xeon).", "levels of the glass in our DFT code, once with HSE06 and twice with dielectric-dependent PBE0, 6 runs (143 atoms): 154 to 404 s each on 16 vCPUs (AMD EPYC, Intel Xeon).", "melt and quench of the film with PET-MAD, 16 runs (166 atoms): 2,643 to 6,066 s each on 4 vCPUs (AMD EPYC).", "relaxation of the sheet on the film with PET-MAD and D3, 16 runs (202 atoms): 219 to 972 s each on 4 vCPUs (AMD EPYC, Intel Xeon).", "r²SCAN+rVV10 relaxation of the stack in our DFT code, 16 runs (202 atoms): 45 to 207 s each on 16 vCPUs (AMD EPYC, Intel Xeon)."]}